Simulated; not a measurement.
{"formula": "YW4O12", "space_group": "Fmmm", "property": "plasma frequency and Fermi velocity", "method": {"name": "r²SCAN+U (U = 3 eV on W)", "program": "The DFT code and BoltzTraP2 26.3.1", "known_error": "In our tests on 28 metals, its plasma frequencies missed the measured ones by 13% in the median and were mostly too high, most of all in the magnets Fe and FeSn, at 1.7 and 2.6 times the measured."}, "notes": ["BoltzTraP2 interpolated the bands from 215 irreducible k-points. The sums over the Fermi surface are at 300 K, without spin–orbit coupling. The plasma frequency is Drude's, unscreened. All electrons are taken to have one mean free path λ, which isn't calculated. Correlations that make electrons heavier are left out.", "These figures depend on the U, and this method can leave a real Mott insulator metallic.", "These are the figures of the magnetic order that is given, and can change much with that order.", "The remaining notes are on the crystal's structure and ground state.", "The magnetic orders were compared without spin–orbit coupling, which is strong on W, and can change which is lowest.", "r²SCAN+U can choose the wrong magnetic order, or give one to a crystal that really has none.", "A U can give moments to a compound with one d electron that really has none, as it does the metal SrVO₃, and VO₂, whose ions really pair.", "With a U, an order of the d orbitals can distort a crystal far more than it really does."], "caution": "The crystal's structure or ground state is in some doubt; see the notes after the results.", "structure": {"cell": {"a": 7.446, "b": 10.74, "c": 11.007}, "sites": [["Y", "4a", 0, 0, 0], ["W", "8d", 0.25, 0, 0.25], ["W", "8e", 0.25, 0.25, 0], ["O", "8h", 0, 0.2889, 0], ["O", "8i", 0, 0, 0.2859], ["O", "32p", 0.1993, 0.1241, 0.1194]], "relaxed_in": "r²SCAN+U (U = 3 eV on W)", "starting_structure": "a calculated one from the Alexandria database"}, "values": {"plasma_frequency_eV": 2.89, "rms_fermi_velocity_1e5_m_per_s": 6.15, "resistivity_times_mean_free_path_1e-16_ohm_m2": 38.8, "lowest_plasma_frequency_eV": 2.2, "highest_plasma_frequency_eV": 3.89, "resistivity_times_mean_free_path_along_best_axis_1e-16_ohm_m2": 22.9, "resistivity_times_mean_free_path_along_worst_axis_1e-16_ohm_m2": 60.8}, "ground_state": {"method": "r²SCAN+U", "program": "dft", "energy_above_hull_meV_per_atom": 45, "magnetic_order": "antiferromagnetic"}, "notes_on_the_results": {"notes": ["The plasma frequency is 3.89 eV along a, 2.26 along b and 2.20 along c, with a root mean square of 2.89. On their own k-mesh, these sums have 0.11 states per eV and atom at the Fermi level.", "The resistivity times λ is 22.9 × 10⁻¹⁶ Ω m² along a, 57.9 along b and 60.8 along c, with a harmonic mean of 38.8.", "The remaining notes are on the crystal's structure and ground state.", "The crystal's relaxation began in space group I4/mmm with 17 atoms in the primitive cell, and didn't keep that symmetry.", "The crystal comes out as a metal with its U, which suits insulators: a U favours moments, and an order of charges or orbitals that would open a gap can be missed."]}, "run_times": {"this_property": ["r²SCAN+U single point with band energies, 5 runs (34 atoms, 200 k-points, spin-polarised): from 52 s (bands at 39 k-points) to 2.7 min (bands at 320 k-points) on 16 vCPUs (AMD EPYC), summing to 8.7 min.", "BoltzTraP2, band interpolation and Boltzmann transport, 3 runs (34 atoms, 8 bands): from 4 s (39 irreducible k-points) to 5 s (215 irreducible k-points) on 4 vCPUs (Intel Xeon), summing to 13 s.", "Together these used 2.3 vCPU-hours."]}}